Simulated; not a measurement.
{"formula": "YBi7Ti6O24", "space_group": "P1", "property": "spin–orbit splittings at the band edges", "method": {"name": "r²SCAN with spin–orbit coupling", "program": "dft", "known_error": "In our tests on 11 semiconductors with no atom heavier than tellurium, r²SCAN's split-off energies were typically 5% under the measured ones (in Carrier and Wei, arXiv:cond-mat/0403409), while its gaps are usually too narrow, and its spin splittings have had only one test against measurement (Sakano et al., arXiv:1205.3005)."}, "notes": ["The bands, and so the gap, were made self-consistent with spin–orbit coupling, with no atom moved.", "Coordinates of k are in the reciprocal axes of the conventional cell."], "values": {"r²SCAN_gap_without_the_coupling_eV": 2.63, "r²SCAN_gap_with_the_coupling_eV": 2.52, "valence_top_at": "near k = (0.29, 0.5, 0)", "conduction_bottom_at": "near k = (0.02, 0.04, −0.08)", "valence_spin_splitting_meV": 8, "conduction_spin_splitting_meV": 64, "conduction_spin_splitting_coefficient_α_eV_Å": 0.63}, "structure": {"cell": {"a": 5.376, "b": 5.434, "c": 16.879, "alpha": 80.74, "beta": 89.97, "gamma": 89.63}, "sites": [["Y", "1a", 0.0004, -0.0004, 0.0001], ["Bi", "1a", 0.0031, 0.1528, 0.7384], ["Bi", "1a", 0.0151, 0.8895, 0.2868], ["Bi", "1a", 0.4695, 0.3913, 0.2865], ["Bi", "1a", 0.4803, 0.6511, 0.737], ["Bi", "1a", 0.4812, 0.496, 0.0061], ["Bi", "1a", 0.5097, 0.7985, 0.441], ["Bi", "1a", 0.9759, 0.297, 0.4407], ["Ti", "1a", 0.4987, 0.8991, 0.1249], ["Ti", "1a", 0.496, 0.167, 0.6124], ["Ti", "1a", 0.4981, 0.0245, 0.8804], ["Ti", "1a", 0.979, 0.5262, 0.881], ["Ti", "1a", 0.9836, 0.3949, 0.1244], ["Ti", "1a", 0.9854, 0.6673, 0.6123], ["O", "1a", 0.0588, 0.3339, 0.2295], ["O", "1a", 0.0566, 0.5403, 0.7667], ["O", "1a", 0.1868, 0.7741, 0.9059], ["O", "1a", 0.1949, 0.6782, 0.0869], ["O", "1a", 0.2138, 0.3686, 0.6328], ["O", "1a", 0.2334, 0.5689, 0.3679], ["O", "1a", 0.2486, 0.0692, 0.3676], ["O", "1a", 0.2649, 0.8692, 0.6322], ["O", "1a", 0.2684, 0.1682, 0.0901], ["O", "1a", 0.2681, 0.2589, 0.9034], ["O", "1a", 0.4205, 0.0412, 0.766], ["O", "1a", 0.4232, 0.8295, 0.2304], ["O", "1a", 0.5322, 0.2167, 0.5093], ["O", "1a", 0.5817, 0.9156, 0.9947], ["O", "1a", 0.6801, 0.5737, 0.1242], ["O", "1a", 0.6821, 0.7023, 0.8637], ["O", "1a", 0.7289, 0.3995, 0.6488], ["O", "1a", 0.7331, 0.5703, 0.3676], ["O", "1a", 0.7498, 0.8982, 0.6498], ["O", "1a", 0.7502, 0.0702, 0.3682], ["O", "1a", 0.7893, 0.0787, 0.1233], ["O", "1a", 0.7889, 0.201, 0.8668], ["O", "1a", 0.909, 0.415, 0.9946], ["O", "1a", 0.9475, 0.7187, 0.5093]], "relaxed_in": "r²SCAN", "starting_structure": "a guess, made by putting other elements into another crystal's structure, and relaxing or resizing it with learned potentials"}, "ground_state": {"method": "r²SCAN", "program": "dft", "energy_above_hull_meV_per_atom": 1, "magnetic_order": "none"}, "notes_on_the_results": {"notes": ["Without the coupling, neither edge is a threefold level that lies clear of the other bands, so no split-off energy is given.", "Spins at the valence edge: the band's two branches lie 7.5 meV apart. The edge is a valley away from the k-points at which time reversal makes them meet, so it has no linear coefficient.", "Spins at the conduction edge: the band's two branches lie 64 meV apart. The edge lies 0.067 Å⁻¹ from Γ, where time reversal makes them meet, and 17 meV lower than the band there. Near Γ they part by 2αk, with a linear coefficient α of 0.63 eV Å roughly across [0 1 −3] and next to nothing along it. The spins circle round the point at right angles to k, in Rashba's pattern. Their component along any one axis makes up at most 74% of their squared length, with each direction of k weighted by its splitting squared. But the spin–orbit field that splits the branches keeps less to one axis than the spins do, since they follow it more fully along some axes than along others. The field's share, which is the largest α² over the sum of α² along α's three principal axes, is 51%, and counts as the overall share. Rashba's pattern makes up 90% of the spins' squared length, with the same weights.", "The remaining notes are on the crystal's structure and ground state.", "Without spin–orbit coupling, a wide gap in r²SCAN of an oxide of Bi is typically within about 10% of the measured edge of absorption."]}, "run_times": {"this_property": ["r²SCAN+SOC single point with band energies (38 atoms, 24 k-points, with a search for the band edges over many further k-points): 4.0 min on 16 vCPUs (AMD EPYC)."]}}